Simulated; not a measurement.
{"formula": "La6PtAg5", "space_group": "Cmmm", "property": "plasma frequency and Fermi velocity", "method": {"name": "r²SCAN", "program": "The DFT code and BoltzTraP2 26.3.1", "known_error": "In our tests on 28 metals, its plasma frequencies missed the measured ones by 13% in the median and were mostly too high, most of all in the magnets Fe and FeSn, at 1.7 and 2.6 times the measured."}, "notes": ["BoltzTraP2 interpolated the bands from 5484 irreducible k-points. The sums over the Fermi surface are at 300 K, without spin–orbit coupling. The plasma frequency is Drude's, unscreened. All electrons are taken to have one mean free path λ, which isn't calculated. Correlations that make electrons heavier are left out."], "structure": {"cell": {"a": 5.321, "b": 16.096, "c": 7.598}, "sites": [["La", "4k", 0, 0, 0.2346], ["La", "8n", 0, 0.3423, 0.2446], ["Pt", "2b", 0.5, 0, 0], ["Ag", "2c", 0.5, 0, 0.5], ["Ag", "4i", 0, 0.1815, 0], ["Ag", "4j", 0, 0.171, 0.5]], "relaxed_in": "r²SCAN", "starting_structure": "a calculated one from the Alexandria database"}, "values": {"plasma_frequency_eV": 3.8, "rms_fermi_velocity_1e5_m_per_s": 4.42, "resistivity_times_mean_free_path_1e-16_ohm_m2": 15.9, "lowest_plasma_frequency_eV": 3.36, "highest_plasma_frequency_eV": 4.18, "resistivity_times_mean_free_path_along_best_axis_1e-16_ohm_m2": 13.1, "resistivity_times_mean_free_path_along_worst_axis_1e-16_ohm_m2": 19.9}, "ground_state": {"method": "r²SCAN", "program": "dft", "energy_above_hull_meV_per_atom": 24, "magnetic_order": "none"}, "notes_on_the_results": {"notes": ["The plasma frequency is 4.18 eV along a, 3.82 along b and 3.36 along c, with a root mean square of 3.80. On their own k-mesh, these sums have 0.77 states per eV and atom at the Fermi level.", "The resistivity times λ is 13.1 × 10⁻¹⁶ Ω m² along a, 16.0 along b and 19.9 along c, with a harmonic mean of 15.9."]}, "run_times": {"this_property": ["r²SCAN single point with band energies, 19 runs (12 atoms, 144 k-points): from 13 s (bands at 50 k-points) to 63 s (bands at 784 k-points) on 16 vCPUs, summing to 14 min.", "BoltzTraP2, band interpolation and Boltzmann transport, 5 runs (12 atoms): from 4 s (9 bands, 50 irreducible k-points) to 21 s (10 bands, 1,881 irreducible k-points) on 4 vCPUs (AMD EPYC), summing to 40 s.", "BoltzTraP2, band interpolation and Boltzmann transport (12 atoms, 10 bands, 5,484 irreducible k-points): 86 s on 32 vCPUs (Intel Xeon).", "Together these used 4.4 vCPU-hours."]}}